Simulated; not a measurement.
{"formula": "Na3Ca3InP4", "space_group": "P6_3mc", "property": "piezoelectric response", "method": {"name": "r²SCAN, from the Berry phases and stresses of strained cells, the Born charges and the vibrations at Γ, at 0 K", "program": "dft", "known_error": "In our tests of r²SCAN on three crystals like wurtzite, d₃₃ was 2 to 20% from the measured one, and a soft crystal's coefficients, or those whose electrons' and atoms' parts largely cancel, can be much further off."}, "notes": ["The coefficients are the independent ones of one domain, in Voigt's notation, with x along a and y in the plane of a and b. e is for a held strain, and d for a free crystal. Both change sign in the inverted crystal.", "The remaining notes are on the crystal's structure and ground state.", "The gap in r²SCAN is typically 20 to 30% too narrow, by our tests."], "values": {"largest_longitudinal_e_C_per_m2": 0.39, "largest_longitudinal_d_pC_per_N": 6.3, "largest_shear_d_pC_per_N": 9.7, "size_of_hydrostatic_d_pC_per_N": 1.9, "largest_longitudinal_g_mV_m_per_N": 42.8, "largest_thickness_coupling_k2_percent": 1.2, "largest_shear_thickness_coupling_k2_percent": 2.1, "largest_clamped_film_e31f_C_per_m2": 0.39, "largest_harvesting_figure_GPa": 1.1, "e_C_per_m2": {"e15": 0.13, "e31": 0.31, "e33": -0.39}, "d_pC_per_N": {"d15": 7.3, "d31": 4.1, "d33": -6.3}, "elastic_constants_GPa": {"C11": 64.6, "C12": 39.2, "C13": 19.0, "C33": 85.7, "C44": 17.6}}, "structure": {"cell": {"a": 9.354, "c": 7.103}, "sites": [["Na", "6c", 0.1364, 0.8636, 0], ["Ca", "6c", 0.472, 0.528, 0.3372], ["In", "2b", "1/3", "2/3", 0.7171], ["P", "2b", "1/3", "2/3", 0.0799], ["P", "6c", 0.1862, 0.8138, 0.5988]], "relaxed_in": "r²SCAN", "starting_structure": "a measured one from the Crystallography Open Database"}, "ground_state": {"method": "r²SCAN", "program": "dft", "energy_above_hull_meV_per_atom": 5, "magnetic_order": "none"}, "notes_on_the_results": {"notes": ["The longitudinal e is largest in size along c, at −0.39 C/m². Of that, −0.22 comes from the electrons with the atoms held, and −0.17 from the atoms' shifts, to which the vibration at 183 cm⁻¹ (61% Ca and 33% P, by kinetic energy) gives −0.18.", "A plate's most nearly longitudinal thickness vibration has a coupling k² of up to 1.2%, with the plate's normal along c. Along it, the static permittivity with the cell held is 16.1, and the stiffness against stretching is 86 GPa. A shear thickness vibration's k² is up to 2.1%, with the normal along any direction 35° from c. Its motion is along (x, y, z) = (0.92, 0.00, −0.40) if the normal lies between x and z, with an e of 0.28 C/m² in size and a stiffness at zero field of 25.2 GPa. The static permittivity along that normal is 15.5.", "In a film that its substrate holds in the plane, the transverse coefficient e₃₁,f, which is the charge on its faces for a stretch in the plane, is up to 0.39 C/m² in size, with the film's normal along c. With that normal, e₃₁,f is +0.39 C/m² for any stretch in the plane. Of the +0.39, +0.13 comes from the electrons with the atoms held, and +0.26 from the atoms' shifts, to which the vibration at 187 cm⁻¹ (37% P, 33% Ca and 30% Na, by kinetic energy) gives +0.32. The harvesting figure e₃₁,f²/ε is up to 1.1 GPa, with the normal along c, where the film's relative permittivity is 16.3.", "In size, the largest longitudinal d is 6.3 pC/N, along c. The largest voltage coefficient g of a plate with electrodes on its faces, which is d over the free crystal's permittivity, both along its normal, is 42.8 mV m/N, along c. The largest shear coefficient of any cut is 9.7 pC/N in size, with the field along any direction 31° from c, and the shear in a plane that contains the field. The hydrostatic coefficient, which is the polarisation that an equal pressure on all sides gives, is 1.9 pC/N in size. For a field along the polar axis, in whichever sense gives the larger result, the least of the three principal strain coefficients is −4.1 pC/N."]}, "run_times": {"this_property": ["r²SCAN DFPT Γ-point phonons, permittivity and Born charges with their ground state (22 atoms, 80 k-points, further k-points of its own for the field's response): 80 s on 16 vCPUs (AMD EPYC).", "r²SCAN single point with Berry-phase polarisation, 3 runs (22 atoms, 80 k-points): 46 to 50 s each on 4 vCPUs (Intel Xeon), summing to 2.4 min.", "r²SCAN single point with Berry-phase polarisation, 2 runs (22 atoms, 80 k-points): 16 to 21 s each on 16 vCPUs.", "Together these used 41 vCPU-minutes."]}}